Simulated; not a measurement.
{"formula": "CaWO4", "space_group": "I4_1/a", "property": "core-level shift in X-ray photoemission", "of": {"line": "W 4f", "reference": "tungsten, in space group 229"}, "method": {"name": "r²SCAN without spin–orbit coupling, with a core electron taken out of one atom in a supercell of 72 atoms, and the valence electrons relaxed (ΔSCF). Our own script subtracts the reference crystal's result", "program": "VASP 6.6.1, with our DFT code and pydefect 0.10.1 for a charged supercell's images", "known_error": "In our tests on 16 lines of oxides with a gap, 11 shifts were 0.4 to 1.5 eV above the measured ones, by 1.1 on average, and the others, which were Ti's and those of the narrow-gap Bi₂O₂Se, were up to 0.8 below them."}, "notes": ["The hole leaves the supercell charged. The screening part includes a correction of +0.58 eV for its periodic images, with the electrons' permittivity of 3.6 that our DFT code gives in r²SCAN.", "Counted from the valence band's top, as the known error's measurements of such crystals are too, a shift tells as much of that top as of the atom's charge. Counted from the Fermi level, as most spectra are, the line would lie higher by up to that top's real distance from the conduction band. The top is r²SCAN's, whose error differs between kinds of state, so a small shift between two crystals with unlike tops may be the functional's.", "A positive shift is a higher binding energy than the reference's. The initial-state part is from the level's depth in the ground state, and the screening part is positive where the hole is screened less well than in the reference. Satellites, vibrations and surfaces are left out.", "The level's depth is from the crystal's own cell, and the screening part from two runs of the supercell with the same settings, with the hole and without. There the hole's atom is a species of its own, and the others may have softer PAW files.", "The reference was calculated at its measured structure.", "The remaining notes are on the crystal's structure and ground state.", "In a wide-gap oxide of Ti, V, Nb, Ta, Mo or W, the gap in r²SCAN is typically 0 to 15% below the measured edge of absorption, by our tests."], "structure": {"origin_choice": 2, "cell": {"a": 5.243, "c": 11.341}, "sites": [["Ca", "4a", 0, 0.25, 0.125], ["W", "4b", 0, 0.25, 0.625], ["O", "16f", 0.1535, 0.0087, 0.711]], "relaxed_in": "r²SCAN", "starting_structure": "a calculated one from the Materials Project"}, "values": {"binding_energy_from_the_valence_band_top_eV": 32.61, "binding_energy_shift_eV": 1.21, "initial_state_part_eV": -0.78, "screening_part_eV": 1.99, "counted_from": "the valence band's top", "reference_counted_from": "the Fermi level"}, "ground_state": {"method": "r²SCAN", "program": "our DFT code", "energy_above_hull_meV_per_atom": 0, "magnetic_order": "none"}, "notes_on_the_results": {"notes": ["The remaining notes are on the crystal's structure and ground state.", "The crystal's relaxation began in space group C2/c with 12 atoms in the primitive cell, and ended within 0.03 Å of the higher symmetry of space group I4_1/a.", "An estimate puts this formula's other structure higher. It rests on a stored DFT result in our DFT code's r²SCAN+rVV10, shifted by a fit to the scale of our DFT code's r²SCAN. Only the shift depends on a structure that a learned potential relaxed."]}, "run_times": {"this_property": ["Our DFT code, r²SCAN DFPT permittivity and Born charges with their ground state (12 atoms, 60 k-points, 60-point k-mesh for the density and further k-points of its own for the field's response): 8 s on 16 vCPUs (Intel Xeon).", "pydefect, image-charge correction: 2 s on 4 vCPUs (AMD EPYC).", "Its runs, timed or not, include those on its reference."]}}